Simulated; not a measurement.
{"formula": "In(SeH)Se", "space_group": "Cc", "property": "spin–orbit splittings at the band edges", "method": {"name": "r²SCAN with spin–orbit coupling", "program": "dft", "known_error": "In our tests on 11 semiconductors with no atom heavier than tellurium, r²SCAN's split-off energies were typically 5% under the measured ones (in Carrier and Wei, arXiv:cond-mat/0403409), while its gaps are usually too narrow, and its spin splittings have had only one test against measurement (Sakano et al., arXiv:1205.3005)."}, "notes": ["The bands, and so the gap, were made self-consistent with spin–orbit coupling, with no atom moved.", "Coordinates of k are in the reciprocal axes of the conventional cell."], "caution": "The crystal's structure or ground state is in some doubt; see the notes after the results.", "structure": {"cell": {"a": 13.961, "b": 4.061, "c": 6.965, "beta": 99.6}, "sites": [["In", "4a", 0, 0.2437, 0], ["H", "4a", 0.1857, 0.4381, 0.2338], ["Se", "4a", 0.1831, 0.2075, 0.068], ["Se", "4a", 0.4111, 0.246, 0.8046]], "relaxed_in": "r²SCAN+rVV10", "starting_structure": "a calculated one from the Alexandria database"}, "values": {"r²SCAN_gap_without_the_coupling_eV": 1.07, "r²SCAN_gap_with_the_coupling_eV": 1.06, "valence_top_at": "near k = (0.99, 0.01, 0)", "conduction_bottom_at": "near k = (0, 0, 0.01)", "valence_spin_splitting_meV": 5, "valence_spin_splitting_coefficient_α_eV_Å": 0.16, "conduction_spin_splitting_meV": 6, "conduction_spin_splitting_coefficient_α_eV_Å": 0.32}, "ground_state": {"method": "r²SCAN+rVV10", "program": "dft", "energy_above_hull_meV_per_atom": 6, "magnetic_order": "none"}, "notes_on_the_results": {"notes": ["Without the coupling, neither edge is a threefold level that lies clear of the other bands, so no split-off energy is given.", "Spins at the valence edge: the band's two branches lie 5.2 meV apart. The edge lies 0.017 Å⁻¹ from the zone-boundary point k = (1, 0, 0), where time reversal makes them meet, and under 1 meV higher than the band there. Near that point they part by 2αk, with a linear coefficient α of 0.16 eV Å along [0 1 0] and next to nothing across it. The spins keep mostly to one axis, roughly along [1 0 0]. Their component along it makes up 96% of their squared length, with each direction of k weighted by its splitting squared. Rashba's pattern makes up 43% of the spins' squared length, with the same weights.", "Spins at the conduction edge: the band's two branches lie 6.0 meV apart. The edge lies 0.010 Å⁻¹ from Γ, where time reversal makes them meet, and under 1 meV lower than the band there. Near Γ they part by 2αk, with a linear coefficient α of 0.32 eV Å roughly across [1 0 0] and next to nothing along it. The spins circle round the point at right angles to k, in Rashba's pattern. Their component along any one axis makes up at most 51% of their squared length, with each direction of k weighted by its splitting squared. Rashba's pattern makes up 100% of the spins' squared length, with the same weights.", "The remaining notes are on the crystal's structure and ground state.", "At its size, the gap in r²SCAN+rVV10 is typically 20 to 40% too narrow, by our tests, and can be under half the real one."]}, "run_times": {"this_property": ["r²SCAN single point, 2 runs (8 atoms): 12 s (60 k-points) and 27 s (192 k-points) on 4 vCPUs (Intel Xeon).", "r²SCAN single point with band energies, 2 runs (8 atoms, 60 k-points): 11 s (bands at 21 k-points) and 36 s (bands at 108 k-points) on 4 vCPUs (Intel Xeon).", "r²SCAN+SOC single point with band energies (8 atoms, 60 k-points, with a search for the band edges over many further k-points): 44 s on 16 vCPUs (Intel Xeon).", "Together these used 17 vCPU-minutes."]}}